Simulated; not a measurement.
{"series": "Core levels of the products of the adsorption of oxidants on bare Pt(111)", "what_changes": "the oxidant", "about": "These values are gathered from the members' own records, and the series may have further members that aren't given here. A pair of members is compared in the methods that have both. The methods disagree on it if two put it in opposite orders, each by more than any stated margin, and it's otherwise too close to tell if one is within that margin. Signs are counted likewise. A percentage is null where the mean size is within the margin. Agreement between methods doesn't show that they're right.", "quantities": [{"quantity": "O 1s binding energy from the Fermi level, in eV", "methods_and_checks": ["Plane-wave PAW DFT in VASP 6.6.1, as the difference of total energies with and without a core hole, corrected on a surface for the hole's periodic images. Each functional takes the same structure, which r²SCAN+rVV10 in our DFT code relaxed, mostly from a learned potential's proposal. Each element's binding energies are tied to one measured line, so the functionals' agreement on their size shows little, and it's their changes between members that test them. The runs have a frozen core, and on our test molecules r²SCAN's 2p shifts of Al, Si, P and S were on average 6 to 7% larger than all-electron PySCF's, by up to 0.6 eV, and some metals' were off by as large a share or more. A small shift whose initial- and final-state parts nearly cancel can be off by a larger one. A member with unlike atoms of an element gives the sort that its note names. Unless the quantity names an element, that atom can be of another element from one member to the next, as the one that binds comes first. Outside metals each face has its own zero, its vacuum level, so a change of binding energy between faces includes that of their potentials, and spectra wouldn't show it as it stands. Members can differ in their site and coverage, and their own records have the known errors."], "members": [{"member": "H2O2", "note": "1s of O in OH, bonded to H, and to 2 Pt of the surface", "r²SCAN": 529.82, "RPBE": 529.94, "PBEsol": 530.07}, {"member": "O3", "note": "1s of O, bonded to 3 Pt of the surface", "r²SCAN": 529.87, "RPBE": 530.03, "PBEsol": 530.26}, {"member": "N2O", "note": "1s of O, bonded to 3 Pt of the surface", "r²SCAN": 529.93, "RPBE": 530.08, "PBEsol": 530.31}], "agreement": {"margin": 0.1, "all methods": {"on_each_member's_sign": {"agree": 3, "disagree": 0}, "on_each_pair's_order": {"agree": 1, "disagree": 0, "too_close_to_tell": 2}}, "RPBE against r²SCAN": {"on_each_member's_sign": {"agree": 3, "disagree": 0}, "on_each_pair's_order": {"agree": 1, "disagree": 0, "too_close_to_tell": 2}, "mean_difference": 0.143, "mean_absolute_difference_as_percent_of_the_mean_size": 0.0, "mean_absolute_difference_in_changes_between_members_as_percent_of_their_mean_size": null}, "PBEsol against r²SCAN": {"on_each_member's_sign": {"agree": 3, "disagree": 0}, "on_each_pair's_order": {"agree": 1, "disagree": 0, "too_close_to_tell": 2}, "mean_difference": 0.34, "mean_absolute_difference_as_percent_of_the_mean_size": 0.1, "mean_absolute_difference_in_changes_between_members_as_percent_of_their_mean_size": null}}}, {"quantity": "shift of the named atom's line from the free molecule's, in eV", "methods_and_checks": ["Plane-wave PAW DFT in VASP 6.6.1, as the difference of total energies with and without a core hole, corrected on a surface for the hole's periodic images. Each functional takes the same structure, which r²SCAN+rVV10 in our DFT code relaxed, mostly from a learned potential's proposal. Each element's binding energies are tied to one measured line, so the functionals' agreement on their size shows little, and it's their changes between members that test them. The runs have a frozen core, and on our test molecules r²SCAN's 2p shifts of Al, Si, P and S were on average 6 to 7% larger than all-electron PySCF's, by up to 0.6 eV, and some metals' were off by as large a share or more. A small shift whose initial- and final-state parts nearly cancel can be off by a larger one. A member with unlike atoms of an element gives the sort that its note names. Unless the quantity names an element, that atom can be of another element from one member to the next, as the one that binds comes first. Outside metals each face has its own zero, its vacuum level, so a change of binding energy between faces includes that of their potentials, and spectra wouldn't show it as it stands. Members can differ in their site and coverage, and their own records have the known errors."], "members": [{"member": "H2O2", "note": "1s of O in OH, bonded to H, and to 2 Pt of the surface; counted from free H2O2's O bonded to H and O", "r²SCAN": -5.27, "RPBE": -5.38, "PBEsol": -5.07}, {"member": "O3", "note": "1s of O, bonded to 3 Pt of the surface; counted from free O3's O bonded to O", "r²SCAN": -6.09, "RPBE": -6.01, "PBEsol": -5.68}, {"member": "N2O", "note": "1s of O, bonded to 3 Pt of the surface; counted from free N2O's O bonded to N", "r²SCAN": -6.08, "RPBE": -6.03, "PBEsol": -5.67}], "agreement": {"margin": 0.1, "all methods": {"on_each_member's_sign": {"agree": 3, "disagree": 0}, "on_each_pair's_order": {"agree": 2, "disagree": 0, "too_close_to_tell": 1}}, "RPBE against r²SCAN": {"on_each_member's_sign": {"agree": 3, "disagree": 0}, "on_each_pair's_order": {"agree": 2, "disagree": 0, "too_close_to_tell": 1}, "mean_difference": 0.00667, "mean_absolute_difference_as_percent_of_the_mean_size": 1.4, "mean_absolute_difference_in_changes_between_members_as_percent_of_their_mean_size": 23.2}, "PBEsol against r²SCAN": {"on_each_member's_sign": {"agree": 3, "disagree": 0}, "on_each_pair's_order": {"agree": 2, "disagree": 0, "too_close_to_tell": 1}, "mean_difference": 0.34, "mean_absolute_difference_as_percent_of_the_mean_size": 5.8, "mean_absolute_difference_in_changes_between_members_as_percent_of_their_mean_size": 25.6}}}, {"quantity": "shift from the substrate's own line, of a surface atom that the species has changed, in eV", "methods_and_checks": ["Plane-wave PAW DFT in VASP 6.6.1, as the difference of total energies with and without a core hole, corrected on a surface for the hole's periodic images. Each functional takes the same structure, which r²SCAN+rVV10 in our DFT code relaxed, mostly from a learned potential's proposal. Each element's binding energies are tied to one measured line, so the functionals' agreement on their size shows little, and it's their changes between members that test them. The runs have a frozen core, and on our test molecules r²SCAN's 2p shifts of Al, Si, P and S were on average 6 to 7% larger than all-electron PySCF's, by up to 0.6 eV, and some metals' were off by as large a share or more. A small shift whose initial- and final-state parts nearly cancel can be off by a larger one. A member with unlike atoms of an element gives the sort that its note names. Unless the quantity names an element, that atom can be of another element from one member to the next, as the one that binds comes first. Outside metals each face has its own zero, its vacuum level, so a change of binding energy between faces includes that of their potentials, and spectra wouldn't show it as it stands. Members can differ in their site and coverage, and their own records have the known errors."], "members": [{"member": "H2O2", "note": "4f7/2 of surface Pt bonded to 9 Pt, and to O of the species", "r²SCAN": 0.16, "RPBE": 0.11, "PBEsol": 0.11}, {"member": "O3", "note": "4f7/2 of surface Pt bonded to 9 Pt, and to O of the species", "r²SCAN": 0.13, "RPBE": 0.08, "PBEsol": 0.07}, {"member": "N2O", "note": "4f7/2 of surface Pt bonded to 9 Pt, and to N of the species", "r²SCAN": 0.51, "RPBE": 0.47, "PBEsol": 0.46}], "agreement": {"margin": 0.1, "all methods": {"on_each_member's_sign": {"agree": 2, "disagree": 0, "too_close_to_tell": 1}, "on_each_pair's_order": {"agree": 2, "disagree": 0, "too_close_to_tell": 1}}, "RPBE against r²SCAN": {"on_each_member's_sign": {"agree": 2, "disagree": 0, "too_close_to_tell": 1}, "on_each_pair's_order": {"agree": 2, "disagree": 0, "too_close_to_tell": 1}, "mean_difference": -0.0467, "mean_absolute_difference_as_percent_of_the_mean_size": 17.5, "mean_absolute_difference_in_changes_between_members_as_percent_of_their_mean_size": 2.6}, "PBEsol against r²SCAN": {"on_each_member's_sign": {"agree": 2, "disagree": 0, "too_close_to_tell": 1}, "on_each_pair's_order": {"agree": 2, "disagree": 0, "too_close_to_tell": 1}, "mean_difference": -0.0533, "mean_absolute_difference_as_percent_of_the_mean_size": 20.0, "mean_absolute_difference_in_changes_between_members_as_percent_of_their_mean_size": 2.6}}}]}